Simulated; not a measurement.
{"film": "hydrogenated amorphous silicon carbide (SiC:H) with 42% H", "guest": "Pd", "charge": "0", "method": "Plane-wave PAW DFT in our DFT code, at Γ, in fixed periodic cells with one added atom of the guest. Many starts were proposed by a learned potential, and r²SCAN found every structure here, with a cutoff of 330 eV, coarse grids and a held total spin. Energies are single points at those structures, with a free spin and the program's search for lower electronic states, in r²SCAN, r²SCAN+rVV10 and PBEsol at 570 eV, and in HSE06 and DD-PBE0 at 510 eV. (The cutoffs are smooth, and the program's warnings quote their upper ends, 10% higher.) Another method may prefer another site, spin or path than r²SCAN's. DD-PBE0 is PBE0 with 1/ε∞ of exact exchange, here 0.24. A full shell with a wide gap was tested for a magnetic state only in r²SCAN. There is no spin–orbit coupling, and no thermal or zero-point term. A cell's highest filled and lowest empty Kohn–Sham levels are given where they lie at the guest, shifted for its images, which can put them outside the gap.", "cells": "The film is modelled by 5 periodic cells, with no surface, which were chosen from 12 for a low energy and a wide gap. Each was built from chosen groups, with no dangling bond, by Wooten, Winer and Weaire's bond switching on our own rough springs, at a chosen 1.95 g/cm³, so its chemistry is assumed, and a deposited film has more defects. The learned potential PET-MAD-S 1.6 then relaxed each, with or without a brief anneal, and kept whichever of 70 or more local disturbances lowered it, and r²SCAN+rVV10 relaxed it to zero stress. This record uses 3 of them.", "check_against_measurements": "This film and charge haven't been checked. In the method's main check, which it missed, singly charged ions' barriers in SiO₂ and As₂Se₃ were about a quarter too low. Six looser comparisons were from 56% too low to 31% too high, and four disputed or doubtful measurements were missed by factors of 2 to 9.", "known_errors": "Cells' barriers scatter by a median 21% of their mean. A missed chain leaves a barrier too high, and a missed site too low. Searched twice as hard from another seed, 11 barriers under 2.8 eV moved by a mean of 7% (37% at worst). Higher ones are usually too high: 11 moved by a mean of 12% (39% at worst), mostly downwards. The RPA, at r²SCAN's structures, differed from 113 full shells' barriers by a mean of 4%, and VASP's r²SCAN from 14 barriers by 1%. In cells four times as large, 9 barriers at charge +1 moved by a mean of 1.4%, and 3 other saddles weren't found again. Real films have rarer and deeper traps, and other defects, than a few small cells do.", "film_alone": {"atoms_in_a_cell": {"Si": 40, "C": 44, "H": 60}, "density_g_per_cm3": 1.98, "r²SCAN_permittivity_at_Γ_as_a_median_of_three_cells": {"static": 5.76, "optical": 4.25}, "gap_at_Γ_eV": {"r²SCAN": 3.09, "r²SCAN+rVV10": 3.06, "PBEsol": 2.67, "HSE06": 3.7, "DD-PBE0": 4.37}}, "definitions": "A cell's barrier is the highest top on the lowest chain of hops found that takes the guest from its lowest site to a site at least 10 Å away, and counts from the lowest site. The search, in r²SCAN, pulled the guest from the low sites in many directions, ran elastic bands between some of them, converged the saddles that mattered, and relaxed to both sides of each. The other methods were run only at the first site and r²SCAN's one or two highest tops, so they can miss their own highest. It's that atom's own barrier, with no field and no other defect. The charge is the whole cell's, and the barrier has no correction for its images. The film's strain energy is that of its atoms as they stand, with the guest taken away, over the untouched film. Its lasting change compares the last site with the first, each emptied and relaxed. Two of the film's atoms count as bonded up to 0.33 Å over their covalent radii's sum, unless both are Si, Ge, B or P and they share two or more N, O or C neighbours. A bond is listed as broken or made only if their distance also changes by over 0.5 Å, and a metal's contacts with metals, Si or Ge aren't listed.", "this_charge's_mean_energy_over_the_stablest_at_mid-gap_eV": {"r²SCAN": 0.0, "HSE06": 0.0}, "mean_barrier_eV": {"r²SCAN": 1.35, "r²SCAN+rVV10": 1.36, "PBEsol": 1.36, "HSE06": 1.13, "DD-PBE0": 1.12}, "methods_spread_percent_of_r²SCAN's": 18, "methods_agree_on_the_cells'_order": true, "rates": {"about": "log₁₀ of the rate a second of such a move, from each method's mean barrier, with an assumed prefactor of 10¹³ a second, no field, and the film and the charge unchanged. An error of 0.2 eV is 1.5 powers of ten at 400 °C.", "100 °C": {"r²SCAN": -5.2, "r²SCAN+rVV10": -5.4, "PBEsol": -5.4, "HSE06": -2.3, "DD-PBE0": -2.1, "r²SCAN's_slowest_and_fastest_cells": [-9.6, -1.4]}, "400 °C": {"r²SCAN": 2.9, "r²SCAN+rVV10": 2.8, "PBEsol": 2.8, "HSE06": 4.5, "DD-PBE0": 4.6, "r²SCAN's_slowest_and_fastest_cells": [0.5, 5.0]}}, "by_cell": {"cell 1": {"search": "152 pulls and 13 bands met 72 sites and 15 converged saddles, in 6,493 force calls, of which the last 3,880 gained little or nothing.", "barrier_eV": {"r²SCAN": 1.07, "r²SCAN+rVV10": 1.06, "PBEsol": 1.06, "HSE06": 0.96, "DD-PBE0": 0.96}, "r²SCAN": {"lowest_site": {"film's_bonds_changed": {"broken": {"Si–C": 2, "Si–H": 1, "C–H": 1}, "made": {"Si–H": 1, "Si–C": 1, "C–H": 1}}, "neighbours_Å": "H 1.67, C 2.05, Si 2.31", "cell's_moment_μB": 0, "film's_strain_energy_eV": 2.5, "atoms_within_3.6_Å_of_the_guest_xyz": "H -0.45 0.12 1.60; C 0.37 -0.42 -1.97; Si -1.53 1.59 -0.70; Si -0.73 -1.58 1.58; Si 0.78 -2.13 -1.40; H 2.00 -1.22 1.36; H -0.49 -0.49 -2.63; H 1.17 0.09 -2.50; H 1.82 1.50 -1.44; C -0.45 -2.79 0.01; H -2.93 -0.35 -0.46; H 1.71 2.49 0.00; H 0.52 2.07 2.14; H 2.76 0.19 1.74; C 2.37 2.20 -0.82; C -3.21 0.65 -0.80; Si -1.66 2.82 1.22; H -2.58 -1.34 -2.05"}, "highest_top": {"distance_from_the_lowest_site_Å": 2.6, "film's_bonds_changed_since_then": {"made": {"Si–C": 1}}, "neighbours_Å": "H 1.67, H 1.92, H 1.94, H 1.97, H 2.08", "guest's_Bader_charge_e": -0.13, "cell's_moment_μB": 0, "highest_filled_level": {"over_the_film's_valence_edge_eV": 0.4, "share_on_the_guest": 0.48}, "film's_strain_energy_eV": 0.66, "atoms_within_3.6_Å_of_the_guest_xyz": "H 0.20 0.49 1.58; H 0.79 -1.67 -0.49; H -0.68 1.82 -0.05; H 1.58 -0.34 -1.12; H -1.72 -0.58 -1.01; Si -1.12 -0.56 1.91; H 2.14 1.12 -0.27; C 2.43 0.33 -0.97; C -1.30 -2.29 1.14; H -0.41 0.12 -2.84; C -1.51 2.52 0.14; Si -2.07 -2.01 -0.58; H 0.45 2.01 -2.57; H 1.34 -2.60 1.50; Si 1.56 -2.71 -1.26; C -2.83 0.34 1.88"}, "hops": [{"top_eV": 1.07, "neighbours_at_the_top_Å": "H 1.67, H 1.92, H 1.94, H 1.97, H 2.08", "next_site_eV": 0.71, "neighbours_there_Å": "H 1.54, H 2.00, H 2.08, H 2.16, Si 2.24", "guest_moves_Å": 3.6, "film's_largest_move_Å": 2.0}, {"top_eV": 0.87, "neighbours_at_the_top_Å": "H 1.61, H 2.13", "next_site_eV": 0.34, "neighbours_there_Å": "H 1.61, H 2.07, H 2.23", "guest_moves_Å": 2.0, "film's_largest_move_Å": 1.0}, {"top_eV": 0.76, "neighbours_at_the_top_Å": "H 1.76, H 1.81", "next_site_eV": 0.28, "neighbours_there_Å": "H 1.68, H 1.71, H 2.20", "guest_moves_Å": 3.9, "film's_largest_move_Å": 0.5, "lesser_sites_passed": 2}, {"top_eV": 0.6, "neighbours_at_the_top_Å": "H 1.65, H 1.80, H 2.09", "next_site_eV": 0.16, "neighbours_there_Å": "H 1.58, H 1.67, Si 2.27", "guest_moves_Å": 1.6, "film's_largest_move_Å": 1.3}, {"top_eV": 0.95, "neighbours_at_the_top_Å": "H 1.63, H 1.84, H 2.29", "next_site_eV": 0.79, "neighbours_there_Å": "H 1.73, H 1.80, H 1.96, H 2.11", "guest_moves_Å": 1.9, "film's_largest_move_Å": 1.3, "lesser_sites_passed": 1}, {"top_eV": 0.9, "neighbours_at_the_top_Å": "H 1.84, H 1.93, H 2.11, H 2.24, C 2.40, Si 2.61", "next_site_eV": 0.71, "neighbours_there_Å": "H 1.96, H 2.07, C 2.18, Si 2.44", "guest_moves_Å": 2.6, "film's_largest_move_Å": 0.3}], "film's_bonds_changed_at_the_end": {"made": {"Si–C": 1}}, "lasting_change_in_the_film_eV": -0.13}}, "cell 2": {"search": "168 pulls and 13 bands met 55 sites and 21 converged saddles, in 7,525 force calls, of which the last 3,808 gained little or nothing.", "barrier_eV": {"r²SCAN": 1.67, "r²SCAN+rVV10": 1.67, "PBEsol": 1.7, "HSE06": 1.38, "DD-PBE0": 1.36}, "r²SCAN": {"lowest_site": {"film's_bonds_changed": {"broken": {"Si–Si": 1, "Si–C": 1}}, "neighbours_Å": "C 2.07, Si 2.33, Si 2.33, Si 2.35", "cell's_moment_μB": 0, "lowest_empty_level": {"over_the_film's_valence_edge_eV": 1.8, "share_on_the_guest": 0.21}, "film's_strain_energy_eV": 4.1, "atoms_within_3.6_Å_of_the_guest_xyz": "C -1.01 1.07 -1.45; Si -0.21 1.84 1.42; Si 0.84 -1.55 1.53; Si -1.84 -1.15 0.89; H 0.43 -2.20 -0.72; H -0.25 1.75 -1.83; H 2.25 0.87 -1.24; Si -2.34 1.85 -0.45; C -0.84 -2.43 1.74; H 2.05 2.44 -0.58; Si -1.78 0.12 -2.75; H 1.81 -2.56 0.99; H 3.06 0.54 1.14; C 0.03 -3.19 -1.01; C -1.34 3.11 0.54; H 3.28 -0.35 -1.11; C 2.72 1.85 -1.21; C 1.66 -0.84 3.00; C 1.42 2.27 2.36; H 0.43 3.24 -1.47"}, "highest_top": {"distance_from_the_lowest_site_Å": 6.9, "film's_bonds_changed_since_then": {"made": {"Si–Si": 1, "Si–C": 1}}, "neighbours_Å": "H 1.72, H 1.94, H 2.02, H 2.05", "cell's_moment_μB": 0, "highest_filled_level": {"over_the_film's_valence_edge_eV": 0.51, "share_on_the_guest": 0.54}, "film's_strain_energy_eV": 0.35, "atoms_within_3.6_Å_of_the_guest_xyz": "H 1.72 -0.05 -0.04; H -1.53 1.18 0.13; H 0.56 -0.81 -1.76; H -0.27 1.69 -1.12; H -0.17 -2.25 0.43; C -1.27 1.90 -0.70; H -0.54 -0.27 2.37; Si 2.09 -1.45 0.51; H 1.74 1.99 0.18; H -2.44 -0.88 0.71; C 0.68 -2.56 1.05; H -1.22 2.87 -0.22; H -0.82 -2.90 -0.91; Si 1.92 -1.02 -2.40; H -2.85 -0.65 -1.77; C 2.74 1.94 0.61; H -1.13 2.73 1.73; H -0.96 -0.42 -3.33"}, "hops": [{"top_eV": 1.1, "neighbours_at_the_top_Å": "H 1.84, H 2.26, Si 2.26, Si 2.32", "next_site_eV": 0.69, "neighbours_there_Å": "H 1.94, H 2.06, H 2.12, H 2.22, Si 2.29, Si 2.33", "guest_moves_Å": 1.5, "film's_largest_move_Å": 1.6}, {"top_eV": 1.58, "neighbours_at_the_top_Å": "H 1.61, H 1.92, H 2.00, H 2.14, H 2.27", "next_site_eV": 0.95, "neighbours_there_Å": "H 1.58, H 1.79, H 2.05, Si 2.23", "guest_moves_Å": 3.0, "film's_largest_move_Å": 1.7, "lesser_sites_passed": 3}, {"top_eV": 1.39, "neighbours_at_the_top_Å": "H 1.59, H 1.94, H 2.08, H 2.17, Si 2.24", "next_site_eV": 0.72, "neighbours_there_Å": "H 1.59, H 1.71, H 2.01, Si 2.30", "guest_moves_Å": 1.6, "film's_largest_move_Å": 0.6}, {"top_eV": 1.67, "neighbours_at_the_top_Å": "H 1.72, H 1.94, H 2.02, H 2.05", "next_site_eV": 0.87, "neighbours_there_Å": "H 1.63, H 1.86, H 2.06", "guest_moves_Å": 4.0, "film's_largest_move_Å": 1.6, "lesser_sites_passed": 2}, {"top_eV": 1.54, "neighbours_at_the_top_Å": "H 1.73, H 2.15", "next_site_eV": 0.33, "neighbours_there_Å": "H 1.59, H 1.71", "guest_moves_Å": 7.1, "film's_largest_move_Å": 1.1, "lesser_sites_passed": 3}, {"top_eV": 1.62, "neighbours_at_the_top_Å": "H 1.68, H 1.90, H 2.00, H 2.27", "next_site_eV": 1.05, "neighbours_there_Å": "H 1.56, H 2.04, H 2.04", "guest_moves_Å": 5.0, "film's_largest_move_Å": 1.1, "lesser_sites_passed": 2}], "film's_bonds_changed_at_the_end": {"made": {"Si–Si": 1, "Si–C": 1}}, "lasting_change_in_the_film_eV": 0.0}}, "cell 3": {"search": "127 pulls and 11 bands met 52 sites and 19 converged saddles, in 7,135 force calls, of which the last 4,159 gained little or nothing.", "barrier_eV": {"r²SCAN": 1.32, "r²SCAN+rVV10": 1.34, "PBEsol": 1.31, "HSE06": 1.04, "DD-PBE0": 1.03}, "r²SCAN": {"lowest_site": {"film's_bonds_changed": {"broken": {"Si–C": 1, "Si–H": 1}, "made": {"Si–C": 1}}, "neighbours_Å": "H 1.60, H 1.74, H 2.22, Si 2.34", "cell's_moment_μB": 0, "lowest_empty_level": {"over_the_film's_valence_edge_eV": 2.01, "share_on_the_guest": 0.22}, "film's_strain_energy_eV": 2.24, "atoms_within_3.6_Å_of_the_guest_xyz": "H 1.57 0.01 -0.32; H -1.73 -0.03 0.13; H 0.49 -1.78 -1.24; Si 0.17 1.42 1.85; H -0.80 -1.60 1.59; Si 1.45 1.64 -1.00; H -1.28 -2.04 -1.08; C -0.31 -2.53 -1.16; Si -2.45 0.28 1.52; H 0.86 -1.89 2.08; H 2.82 -0.22 1.18; C -0.12 -2.38 1.95; H 1.84 1.16 -2.36; H -0.76 1.40 -2.84; C -1.33 0.88 2.88; H 2.33 -1.00 -2.12; H -2.79 0.74 -1.72; C -0.45 3.04 1.46; Si 0.13 -3.54 0.43"}, "highest_top": {"distance_from_the_lowest_site_Å": 2.5, "film's_bonds_changed_since_then": {"broken": {"Si–C": 1}, "made": {"Si–C": 1, "Si–H": 1}}, "neighbours_Å": "H 1.71, H 1.88, H 1.93", "cell's_moment_μB": 0, "highest_filled_level": {"over_the_film's_valence_edge_eV": 0.43, "share_on_the_guest": 0.58}, "film's_strain_energy_eV": 0.34, "atoms_within_3.6_Å_of_the_guest_xyz": "H 1.05 0.46 1.27; H -0.54 1.30 -1.25; H 1.11 -1.58 -0.12; H -0.26 -0.69 -2.19; Si -0.13 0.72 2.32; H -0.87 -2.46 0.03; C -1.27 2.15 -1.18; H -2.80 -0.27 0.02; C 2.11 -2.03 -0.28; H 1.55 -1.14 2.33; H 2.83 -1.21 -0.25; C -1.18 2.16 1.88; H -0.61 -1.75 2.49; C -0.88 -1.51 -2.57; C -1.11 -0.83 2.79; Si -2.27 2.13 0.36; H 2.89 1.21 -0.06; H -2.06 -0.79 2.24; H 1.57 2.01 -1.97; H -1.94 1.96 -2.02; Si -0.92 -3.01 -1.37; C -3.39 0.65 -0.06; H -1.90 -1.13 -2.67; H 2.86 0.59 2.04"}, "hops": [{"top_eV": 0.81, "neighbours_at_the_top_Å": "H 1.61, H 1.69, H 2.22, H 2.29, Si 2.35, Si 2.40", "next_site_eV": 0.25, "neighbours_there_Å": "H 1.58, H 1.72, H 1.83, Si 2.34", "guest_moves_Å": 0.5, "film's_largest_move_Å": 1.8}, {"top_eV": 0.39, "neighbours_at_the_top_Å": "H 1.72, H 1.72, H 1.73, H 2.20", "next_site_eV": 0.11, "neighbours_there_Å": "H 1.58, H 1.78, H 1.97, H 2.04, Si 2.21", "guest_moves_Å": 0.9, "film's_largest_move_Å": 1.3}, {"top_eV": 1.32, "neighbours_at_the_top_Å": "H 1.71, H 1.88, H 1.93", "next_site_eV": 0.84, "neighbours_there_Å": "H 1.60, H 1.96, H 2.12", "guest_moves_Å": 4.6, "film's_largest_move_Å": 1.2}, {"top_eV": 1.15, "top_is": "the highest point of a pull or a band, as no saddle converged", "neighbours_at_the_top_Å": "H 1.57, H 1.94, Si 2.27, H 2.29", "next_site_eV": 0.66, "neighbours_there_Å": "H 1.57, H 1.94, H 2.01", "guest_moves_Å": 1.4, "film's_largest_move_Å": 1.5, "lesser_sites_passed": 1}, {"top_eV": 1.04, "neighbours_at_the_top_Å": "H 1.59, H 2.22, H 2.25", "next_site_eV": 0.4, "neighbours_there_Å": "H 1.61, H 1.81, H 1.96", "guest_moves_Å": 4.7, "film's_largest_move_Å": 1.3, "lesser_sites_passed": 3}, {"top_eV": 0.8, "top_is": "the highest point of a pull or a band, as no saddle converged", "neighbours_at_the_top_Å": "H 1.57, H 1.88, Si 2.24", "next_site_eV": 0.35, "neighbours_there_Å": "H 1.62, H 1.79", "guest_moves_Å": 3.4, "film's_largest_move_Å": 1.6, "lesser_sites_passed": 2}], "film's_bonds_changed_at_the_end": {"broken": {"Si–C": 1}, "made": {"Si–C": 1, "Si–H": 1}}, "lasting_change_in_the_film_eV": -0.81}}}, "run_times": ["further relaxations at one charge, in r²SCAN at the searches' cutoff, in our DFT code, 3 runs (145 atoms): 78 to 86 s each on one H100.", "a stretch of the search for hops, in r²SCAN at the searches' cutoff, in our DFT code, 3 runs (145 atoms): 697 to 849 s each on one H100.", "bands that could complete a lower chain, in r²SCAN at the searches' cutoff, in our DFT code, 3 runs (145 atoms): 34 to 54 s each on one H100.", "single points in r²SCAN, with the search for lower states, in our DFT code, 11 runs (144 to 145 atoms): 62 to 568 s each on 8 vCPUs (AMD EPYC 9755).", "single points in r²SCAN, then r²SCAN+rVV10, then PBEsol, with the search for lower states, in our DFT code, 9 runs (145 atoms): 169 to 257 s each on 8 vCPUs (AMD EPYC 9755).", "single points in HSE06, then DD-PBE0, with the search for lower states, in our DFT code, 9 runs (145 atoms): 25 to 38 s each on one H100.", "relaxations of the film with the guest taken out, in r²SCAN at the searches' cutoff, in our DFT code, 3 runs (144 atoms): 229 to 356 s each on 4 vCPUs (AMD EPYC 9755)."]}